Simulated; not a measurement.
{"formula": "Sr2MnNbO6", "space_group": "I4/m", "property": "magnetic ground state among collinear orders", "method": {"name": "r²SCAN", "program": "dft", "known_error": "On oxides and halides that come out as metals without a U in our tests, it told rightly whether a magnet has a net moment or is an antiferromagnet in 25 of 44, and gave moments to 32 of 38 that have no magnetic order. Its competing phases and elements may have used any of our builds. Put on one zero, their energies agreed within 0.13 meV per atom in nine of ten, but about one magnetic run in fifty ended in another state."}, "notes": ["The moments are spins alone, and a site's is that within a sphere whose radius is about 0.4 of its atom's shortest bond.", "A label such as O2 counts that element's sites, in the structure's order.", "Plain r²SCAN's moments in the antiferromagnetic metals that we tested were about right where the measured ones are large, but 1 to 2 μB too high where those are about 2 μB or less. Plain r²SCAN also gives moments, small or large, to many metals that have no magnetic order.", "Without a U, r²SCAN can turn an insulating oxide or halide with moments into a metal."], "caution": "Some of these results are doubtful; see the notes after them.", "structure": {"cell": {"a": 5.668, "c": 7.758}, "sites": [["Sr", "4d", 0, 0.5, 0.25], ["Mn", "2a", 0, 0, 0], ["Nb", "2b", 0, 0, 0.5], ["O", "4e", 0, 0, 0.2427], ["O", "8h", 0.2235, 0.2884, 0]], "relaxed_in": "r²SCAN", "starting_structure": "a calculated one from the Materials Project"}, "values": {"magnetic_order": "antiferromagnetic", "kind_of_order_is_decided_in_this_method": true, "net_moment_μB_per_formula_unit": 0.0, "site_moments_μB": {"Mn": [3.19, -3.19], "O2": [0.03, -0.03]}, "list_of_orders": [{"order": "the ground state's order (spins opposed in half of the Mn–Mn pairs at 5.58 Å and all at 5.67 Å)", "energy_meV_per_magnetic_atom": -14.5}, {"order": "spins opposed in all of the Mn–Mn pairs at 5.58 Å and none at 5.67 Å", "energy_meV_per_magnetic_atom": -10.6}, {"order": "spins opposed in half of the Mn–Mn pairs at 5.58 Å and half at 5.67 Å", "energy_meV_per_magnetic_atom": -3.2}, {"order": "parallel spins", "energy_meV_per_magnetic_atom": 0}]}, "ground_state": {"method": "r²SCAN", "program": "dft", "energy_above_hull_meV_per_atom": 7}, "notes_on_the_results": {"notes": ["By their coarse meshes of k-points, the list's energies can be several meV off.", "The crystal lies 7 meV per atom above another structure of this formula, one from the Materials Project in space group C2/m.", "Spins are opposed in half of the Mn–Mn pairs at 5.58 Å and in all at 5.67 Å. The spins form alternating (110) layers, 4.0 Å apart.", "This is the lowest state found from four collinear starts. The list's distances and energies, per Mn, are from rougher runs with fewer k-points, on the structure relaxed from parallel spins. With the full k-points, and relaxed only where that promised a gain, this state lies 14.3 meV per Mn below parallel spins. Relaxing this order promised next to no gain, so its structure is the one to which the parallel start relaxed."]}}